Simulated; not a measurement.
{"formula": "RuSi4P4", "space_group": "P1", "property": "Pockels effect", "method": {"name": "r²SCAN perturbation theory for χ⁽²⁾, the Raman tensors, the Born charges and the vibrations at Γ, in a clamped cell at 0 K and at low optical frequency", "program": "The DFT code, with our own scripts for combining those by Veithen, Gonze and Ghosez's formula", "known_error": "In our tests on ten bulk crystals with gaps over 1.5 eV in r²SCAN, a main entry was typically 16% from the measured one and 0.6 to 1.3 times it, but three or four times off against films of AlN and GaN, and other entries were rougher."}, "notes": ["r is in Voigt's notation, with x along a and y in the plane of a and b. Symmetry gives the entries that aren't listed, and all change sign in the inverted crystal.", "Each largest value is over all polarisations of the light and directions of the field. The field's sense, which isn't given, is the one that makes r positive, and its parts' signs follow that.", "A field E changes the refractive index n by −n³rE/2.", "The electrons' and the ions' parts are given for the six largest entries only.", "The remaining notes are on the crystal's structure and ground state.", "The gap in r²SCAN is typically 20 to 30% too narrow, by our tests."], "values": {"largest_r_pm_per_V": 0.87, "largest_n3r_pm_per_V": 42.5, "largest_n3r_over_the_permittivity_along_the_field_pm_per_V": 2.75, "of_the_largest_r": {"light_polarised": "at θ = 62° from z and φ = 59° from x", "field": "at θ = 70° from z and φ = 60° from x", "electrons_part_pm_per_V": 0.68, "ions_part_pm_per_V": 0.19, "clamped_permittivity_along_the_field": 15.5, "vibrations_that_give_most": [{"frequency_cm-1": 524, "part_pm_per_V": -0.17, "kinetic_energy": "53% on Si and 47% on P"}, {"frequency_cm-1": 289, "part_pm_per_V": 0.15, "kinetic_energy": "47% on P, 29% on Si and 23% on Ru"}, {"frequency_cm-1": 230, "part_pm_per_V": 0.1, "kinetic_energy": "39% on Ru, 35% on Si and 25% on P"}]}, "r_pm_per_V": {"r22": 0.61, "r11": 0.49, "r32": 0.36, "r12": 0.31, "r33": 0.25, "r23": 0.22, "r41": 0.21, "r63": 0.19, "r21": 0.17, "r53": -0.17, "r52": 0.16, "r42": 0.14, "r51": 0.12, "r13": 0.08, "r62": 0.06, "r43": 0.05, "r61": 0.03, "r31": -0.02}, "electrons_parts_pm_per_V": {"r22": 0.45, "r11": 0.39, "r32": 0.08, "r12": 0.06, "r33": 0.17, "r23": 0.2}, "ions_parts_pm_per_V": {"r22": 0.17, "r11": 0.11, "r32": 0.28, "r12": 0.25, "r33": 0.08, "r23": 0.02}, "refractive_indices_for_light_polarised": {"at θ = 45° from z and φ = −16° from x": 3.62, "at θ = 89° from z and φ = 76° from x": 3.664, "at θ = 45° from z and φ = 167° from x": 3.721}}, "structure": {"cell": {"a": 4.952, "b": 5.652, "c": 6.181, "alpha": 85.5, "beta": 68.24, "gamma": 70.65}, "sites": [["Ru", "1a", 0, 0, 0], ["Si", "1a", 0.2375, 0.3455, 0.4333], ["Si", "1a", 0.3599, 0.5967, 0.8812], ["Si", "1a", 0.6713, 0.777, 0.2267], ["Si", "1a", 0.845, 0.974, 0.6902], ["P", "1a", 0.1609, 0.0181, 0.3199], ["P", "1a", 0.3425, 0.2297, 0.7592], ["P", "1a", 0.6209, 0.4132, 0.1237], ["P", "1a", 0.7677, 0.6447, 0.5643]], "relaxed_in": "r²SCAN", "starting_structure": "a calculated one from the Materials Project"}, "ground_state": {"method": "r²SCAN", "program": "dft", "energy_above_hull_meV_per_atom": 0, "magnetic_order": "none"}, "notes_on_the_results": {"notes": ["The electrons' response keeps r²SCAN's own gap, which is about 1.7 eV on its k-mesh, though a mesh can miss the band edges. The cell is clamped, as above its acoustic resonances, so the part that a piezoelectric strain adds is left out.", "The product n³r is largest for about the same light and field as r.", "The ratio of n³r to the clamped permittivity along the field is largest for about the same light and field as r."]}, "run_times": {"this_property": ["r²SCAN DFPT Raman tensors and χ⁽²⁾ with their ground state (9 atoms, 80 k-points, 336-point k-mesh for the density and further k-points of its own for the field's response): 3.8 min on 16 vCPUs (AMD EPYC).", "r²SCAN DFPT Γ-point phonons, permittivity and Born charges with their ground state (9 atoms, 120 k-points, further k-points of its own for the field's response): 59 s on 16 vCPUs (AMD EPYC).", "Together these used 76 vCPU-minutes."]}}